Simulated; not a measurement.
{"formula": "Hf2ZrZn3", "space_group": "P4/mmm", "property": "orbital make-up of the electronic states", "method": {"name": "r²SCAN, with Löwdin's projections of the states", "program": "our DFT code", "known_error": "In our tests on 61 crystals, our DFT code and VASP agreed within 0.05 eV on a centre and 1 point on a share nine times in ten, but another choice of orbitals often changes a share by 10 to 60% of itself, and typically moves a centre by 0.1 eV, or by 0.3 for an early metal's d and 0.7 for a metal's p."}, "notes": ["Our DFT code projects the states on free atoms' orbitals, made orthogonal by Löwdin's method, and our own script averages over energy, so counts and shares are approximate.", "A shell's centre is the mean energy of the middle 80% of its filled states, over all its element's atoms, and its marks are the means around their 10% and 90% points. Its count includes its share of the bonds, so a formally empty shell has one too.", "In our tests against measurement (in arXiv:1505.05245 and arXiv:2007.11150), r²SCAN put the d states of Zn and Cd 1.6 to 3.2 eV too high.", "Energies are from the Fermi level, and states are counted down to −17 eV. A shell may have gaps between its marks, so its centre is a mean and needn't be a level. Weight in a distant band can pull a mark far out, and the centre too.", "Densities of states are of both spins, and are converged to about 5%, except beside narrow peaks and in dips. Those at the Fermi level are averaged over about 0.1 eV, so beside a steep edge they take in its tail.", "The rest of the states lies in shells that aren't named, such as most elements' outer s, or in no orbital, as between the atoms. Most metals' empty p shells aren't projected on, so their neighbours' counts and shares take in part of that weight.", "These states are calculated without spin–orbit coupling, which would split Hf 5d."], "values": {"filled_shells": {"Hf 5d": {"electrons_per_atom": 3.6, "centre_eV": -1.99, "lower_mark_eV": -5.5, "upper_mark_eV": -0.4}, "Zr 4d": {"electrons_per_atom": 3.5, "centre_eV": -1.72, "lower_mark_eV": -5.0, "upper_mark_eV": -0.4}, "Zn 3d": {"electrons_per_atom": 9.9, "centre_eV": -7.4, "lower_mark_eV": -7.6, "upper_mark_eV": -7.2}}, "states_at_the_fermi_level_per_eV_per_atom": 0.19, "mean_states_per_eV_per_atom_in_ranges_from_the_fermi_level": {"−1.5 to 0 eV": 0.71, "−0.3 to 0 eV": 0.39, "0 to 0.3 eV": 0.15, "0 to 1.5 eV": 0.6}, "shares_at_the_fermi_level_percent": {"Hf 5d": 53, "Zr 4d": 26, "Zn 3d": 1, "the rest": 19}, "states_at_the_fermi_level_per_eV_per_atom_of_its_element": {"Hf 5d": 0.3, "Zr 4d": 0.29, "Zn 3d": 0.005}}, "structure": {"cell": {"a": 3.288, "c": 9.915}, "sites": [["Hf", "2g", 0, 0, 0.3347], ["Zr", "1a", 0, 0, 0], ["Zn", "1d", 0.5, 0.5, 0.5], ["Zn", "2h", 0.5, 0.5, 0.1719]], "relaxed_in": "r²SCAN", "starting_structure": "a calculated one from the Alexandria database"}, "ground_state": {"method": "r²SCAN", "program": "our DFT code", "energy_above_hull_meV_per_atom": 22, "magnetic_order": "none"}, "notes_on_the_results": {"notes": ["Within 1.5 eV of the Fermi level the density of states, per eV and atom and averaged over about 0.1 eV, is highest (1.34) at −0.70 eV. It stays above half of that from −0.97 to −0.33 eV. Within 1.5 eV of the Fermi level it is lowest (0.12) at +0.10 eV."]}, "run_times": {"this_property": ["Our DFT code, r²SCAN single point with density of states (6 atoms, 484 k-points, 2,800-point k-mesh for the density of states): 37 s on 4 vCPUs (AMD EPYC)."]}}